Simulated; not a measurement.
{"formula": "ScCu2", "space_group": "I4/mmm", "property": "relaxed structure and ground state", "method": {"name": "RPBE", "program": "dft", "in_general": "The crystal is relaxed with density functional theory in a plane-wave PAW code, using RPBE, a GGA functional, with spin. DFT starts from a learned potential's guess (PET-MAD or PET-OMat) where that lies near the starting structure, and from the starting structure too where the guess goes far. A few collinear magnetic orders are tried wherever a moment survives, and the relaxation keeps the starting symmetry unless such an order lowers it. All this is at 0 K, for perfectly ordered crystals, without zero-point energy, spin–orbit coupling, a Hubbard U or long-range dispersion forces."}, "values": {"volume_Å3_per_atom": 15.83, "density_g_per_cm3": 6.02, "formation_energy_eV_per_atom": -0.257, "band_gap_eV": 0.0, "magnetic_order": "none"}, "structure": {"cell": {"a": 3.348, "c": 8.472}, "sites": [["Sc", "2a", 0, 0, 0], ["Cu", "4e", 0, 0, 0.3271]], "relaxed_in": "RPBE", "starting_structure": "a calculated one from the Materials Project", "before_relaxation": {"space_group": "I4/mmm", "cell": {"a": 3.276, "c": 8.326}, "sites": [["Sc", "2a", 0, 0, 0], ["Cu", "4e", 0, 0, 0.3262]]}}, "notes_on_the_results": {"notes": ["Relaxed ScCu₂: space group I4/mmm, 3 atoms in the primitive cell, 15.83 Å³ per atom, 6.02 g/cm³", "Neighbours: Sc has 10 Cu (2 at 2.77 and 8 at 2.78 Å) and 4 Sc at 3.35 Å. Cu has 5 Cu (4 at 2.70 and 1 at 2.93 Å) and 5 Sc (1 at 2.77 and 4 at 2.78 Å).", "Formation energy: −0.257 eV per atom, from hcp Sc (space group P6_3/mmc, ferromagnetic in RPBE, unlike the real metal) and fcc Cu (space group Fm-3m).", "Magnetism: no moments. No lower state came from starting with parallel spins.", "Band gap (RPBE): none, so it is a metal. The density of states at the Fermi level, averaged over about 0.1 eV, is 0.41 per eV per atom."]}, "run_times": {"this_calculation": ["RPBE single point, 4 runs (3 atoms): from 3 s (200 k-points, spin-polarised) to 4 s (864 k-points, spin-polarised, light settings) on 4 vCPUs (AMD EPYC), summing to 13 s.", "RPBE relaxation, 2 runs (3 atoms): 5 s (864 k-points, 5 steps) and 10 s (4,608 k-points, 4 steps) on 4 vCPUs (AMD EPYC).", "RPBE single point with band energies (3 atoms, 864 k-points, bands at 387 k-points): 5 s on 4 vCPUs (AMD EPYC).", "Together these used 2.2 vCPU-minutes."]}}